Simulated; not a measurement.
{"formula": "TlAc2PaS6", "space_group": "R3", "property": "spin–orbit splittings at the band edges", "method": {"name": "r²SCAN with spin–orbit coupling", "program": "dft", "known_error": "In our tests on 11 semiconductors with no atom heavier than tellurium, r²SCAN's split-off energies were typically 5% under the measured ones (in Carrier and Wei, arXiv:cond-mat/0403409), while its gaps are usually too narrow, and its spin splittings have had only one test against measurement (Sakano et al., arXiv:1205.3005)."}, "notes": ["The bands, and so the gap, were made self-consistent with spin–orbit coupling, with no atom moved.", "Coordinates of k are in the reciprocal axes of the conventional cell.", "The remaining notes are on the crystal's structure and ground state.", "Few compounds of Pa have been made, so a missing competing phase is likelier than usual.", "The gap in r²SCAN+rVV10 is typically 20 to 30% too narrow, by our tests.", "With spin–orbit coupling a gap in r²SCAN+rVV10 is usually too narrow, so it needn't be nearer the real one than the gap without."], "structure": {"cell": {"a": 7.461, "c": 18.967}, "sites": [["Tl", "3a", 0, 0, 0], ["Ac", "3a", 0, 0, 0.2134], ["Ac", "3a", 0, 0, 0.7302], ["Pa", "3a", 0, 0, 0.5214], ["S", "9b", 0.0459, 0.3436, 0.1172], ["S", "9b", 0.0712, 0.6846, 0.2781]], "relaxed_in": "r²SCAN+rVV10", "starting_structure": "a calculated one from the Alexandria database"}, "values": {"r²SCAN_gap_without_the_coupling_eV": 1.55, "r²SCAN_gap_with_the_coupling_eV": 1.37, "valence_top_at": "near k = (0, 0, 0.41)", "conduction_bottom_at": "near k = (0, 0, 0.62)", "valence_spin_splitting_meV": 19, "conduction_spin_splitting_meV": 66}, "ground_state": {"method": "r²SCAN+rVV10", "program": "dft", "energy_above_hull_meV_per_atom": 79, "magnetic_order": "none"}, "notes_on_the_results": {"notes": ["Without the coupling, neither edge is a threefold level that lies clear of the other bands, so no split-off energy is given.", "Spins at the valence edge: the band's two branches lie 19 meV apart. The edge lies 0.135 Å⁻¹ from Γ, where time reversal makes them meet, and 11 meV higher than the band there. Near Γ they part by 2αk, with α of 0.16 eV Å across [0 0 1] and 0.08 along it. But the edge lies in a direction in which they part far less, so it has been moved by something else, and no linear coefficient describes it.", "Spins at the conduction edge: the band's two branches lie 66 meV apart, with their spins along [0 0 1]. The edge is a valley away from the k-points at which time reversal makes them meet, so it has no linear coefficient. Of such points the band comes nearest to the edge at the zone-boundary point k = (0.5, 0, 0.5), 28 meV higher, near which its branches part by 2αk, with α of 0.14 eV Å roughly across [1 1 0] and next to nothing along it."]}, "run_times": {"this_property": ["r²SCAN single point, 2 runs (10 atoms): 19 s (3×3×3 k-mesh) and 34 s (5×5×5 k-mesh) on 4 vCPUs (Intel Xeon).", "r²SCAN single point with band energies, 2 runs (10 atoms, 3×3×3 k-mesh): 18 s (bands at 10 k-points) and 38 s (bands at 41 k-points) on 4 vCPUs (Intel Xeon).", "r²SCAN+SOC single point with band energies (10 atoms, 3×3×3 k-mesh, with a search for the band edges over many further k-points): 3.4 min on 16 vCPUs (Intel Xeon).", "Together these used 61 vCPU-minutes."]}}